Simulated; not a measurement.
{"formula": "Co2TiGe", "space_group": "P6_3/mmc", "property": "orbital make-up of the electronic states", "method": {"name": "r²SCAN, with Löwdin's projections of the states", "program": "our DFT code", "known_error": "In our tests on 61 crystals, our DFT code and VASP agreed within 0.05 eV on a centre and 1 point on a share nine times in ten, but another choice of orbitals often changes a share by 10 to 60% of itself, and typically moves a centre by 0.1 eV, or by 0.3 for an early metal's d and 0.7 for a metal's p."}, "notes": ["Our DFT code projects the states on free atoms' orbitals, made orthogonal by Löwdin's method, and our own script averages over energy, so counts and shares are approximate.", "A shell's centre is the mean energy of the middle 80% of its filled states, over all its element's atoms, and its marks are the means around their 10% and 90% points. Its count includes its share of the bonds, so a formally empty shell has one too.", "Energies are from the Fermi level, and states are counted down to −12 eV, or −17 for Ti 3d, Ge 4s and Ge 4p. A shell may have gaps between its marks, so its centre is a mean and needn't be a level. Weight in a distant band can pull a mark far out, and the centre too.", "Densities of states are of both spins, and are converged to about 5%, except beside narrow peaks and in dips. Those at the Fermi level are averaged over about 0.1 eV, so beside a steep edge they take in its tail.", "The rest of the states lies in shells that aren't named, such as most elements' outer s, or in no orbital, as between the atoms. Most metals' empty p shells aren't projected on, so their neighbours' counts and shares take in part of that weight.", "The remaining notes are on the crystal's structure and ground state.", "r²SCAN puts the magnetic metals Cr, Fe and Co too low in energy beside many of their compounds, so one that has been made can seem unstable, most of all where that element is among its competing phases.", "r²SCAN can give a metal moments that are too large, or that the real one lacks, and can choose the wrong order."], "caution": "The crystal's structure or ground state is in some doubt; see the notes after the results.", "structure": {"cell": {"a": 3.964, "c": 7.661}, "sites": [["Co", "4f", "1/3", "2/3", 0.5971], ["Ti", "2c", "1/3", "2/3", 0.25], ["Ge", "2a", 0, 0, 0]], "relaxed_in": "r²SCAN", "starting_structure": "a calculated one from the Open Quantum Materials Database"}, "values": {"filled_shells": {"Co 3d": {"electrons_per_atom": 7.9, "centre_eV": -2.36, "lower_mark_eV": -4.1, "upper_mark_eV": -0.9}, "Ti 3d": {"electrons_per_atom": 2.9, "centre_eV": -2.02, "lower_mark_eV": -5.0, "upper_mark_eV": -0.5}, "Ge 4s": {"electrons_per_atom": 1.4, "centre_eV": -9.66, "lower_mark_eV": -10.9, "upper_mark_eV": -4.9}, "Ge 4p": {"electrons_per_atom": 3.2, "centre_eV": -3.96, "lower_mark_eV": -6.1, "upper_mark_eV": -1.0}}, "states_at_the_fermi_level_per_eV_per_atom": 0.37, "mean_states_per_eV_per_atom_in_ranges_from_the_fermi_level": {"−1.5 to 0 eV": 0.99, "−0.3 to 0 eV": 0.5, "0 to 0.3 eV": 0.43, "0 to 1.5 eV": 0.62}, "shares_at_the_fermi_level_percent": {"Co 3d": 53, "Ti 3d": 30, "Ge 4p": 10, "Ge 4s": 1, "the rest": 6}, "states_at_the_fermi_level_per_eV_per_atom_of_its_element": {"Co 3d": 0.4, "Ti 3d": 0.44, "Ge 4s": 0.008, "Ge 4p": 0.16}}, "ground_state": {"method": "r²SCAN", "program": "our DFT code", "energy_above_hull_meV_per_atom": 159, "magnetic_order": "antiferromagnetic"}, "notes_on_the_results": {"notes": ["Within 1.5 eV of the Fermi level the density of states, per eV and atom and averaged over about 0.1 eV, is highest (1.68) at −1.35 eV. Within 1.5 eV of the Fermi level it is lowest (0.37) at +0.05 eV.", "The remaining notes are on the crystal's structure and ground state.", "The crystal lies 159 meV per atom above another structure of this formula, one from the Materials Project in space group Fm-3m.", "In its magnetic order, a distortion strains the crystal by up to 0.6% and shifts atoms by up to 0.02 Å, which is averaged out in the structure that is given."]}, "run_times": {"this_property": ["Our DFT code, r²SCAN single point with density of states (16 atoms, 225 k-points, 1,530-point k-mesh for the density of states, spin-polarised): 79 s on 16 vCPUs (Intel Xeon)."]}}